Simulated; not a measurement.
{"formula": "KNaPrNbO5", "space_group": "P4/nmm", "property": "large polarons", "method": {"name": "r²SCAN, by Fröhlich's model and Feynman's solution of it, from the band masses, the Born charges and the vibrations at Γ", "program": "our DFT code", "known_error": "In our tests on six simple semiconductors and halides, the electrons' coupling lay within 20% of the value that follows from measurements in five (listed by Devreese, arXiv:cond-mat/0004497) and was half of it in CuCl (whose measured phonon we took from memory), and holes, edges of d or f bands and compounds of Pb, Bi or Po weren't tested; none of those tests used our PAW files with 4f in the core."}, "notes": ["With 4f held in the core, the band edges are those of the other electrons, and the real crystal may have a 4f level between them.", "Masses are in electron masses, at the polar phonons' energy from each band edge, and α is the Fröhlich coupling. The model leaves out short-range forces, which can trap a carrier whatever its α.", "The remaining notes are on the crystal's structure and ground state.", "Pr is calculated as trivalent, with its 4f electrons held in the core, so their moment and levels are left out. Its PAW file is pslibrary's, regenerated with an added f projector that was set by agreement with VASP.", "Pr's filled 4f level can really lie above the anions' bands, and narrow the gap greatly.", "The gap in r²SCAN is usually too narrow, unless a real 4f level lies inside it."], "caution": "Some of these results are doubtful; see the notes after them.", "structure": {"origin_choice": 2, "cell": {"a": 5.766, "c": 8.26}, "sites": [["K", "2a", 0.75, 0.25, 0], ["Na", "2c", 0.25, 0.25, 0.2411], ["Pr", "2b", 0.75, 0.25, 0.5], ["Nb", "2c", 0.25, 0.25, 0.7454], ["O", "2c", 0.25, 0.25, 0.9675], ["O", "8j", 0.0207, 0.0207, 0.6745]], "relaxed_in": "r²SCAN", "starting_structure": "a calculated one from the Materials Project"}, "values": {"electron_frohlich_coupling": 3.52, "electron_polaron_binding_meV": 189, "electron_polaron_mass_m_e": 1.9, "hole_frohlich_coupling": 6.28, "hole_polaron_binding_meV": null, "hole_polaron_mass_m_e": null, "mean_longitudinal_polar_phonon_meV": 51}, "ground_state": {"method": "r²SCAN", "program": "our DFT code", "energy_above_hull_meV_per_atom": 0, "magnetic_order_without_4f_moments": "none"}, "notes_on_the_results": {"notes": ["ε∞ is 3.37 and ε₀ is 12.9, and 1/ε∞ − 1/ε₀, as a mean over directions, is 0.219. The longitudinal polar modes that screen most lie between 21 and 92 meV. One mean stands for them only roughly.", "Electrons, at Z: the conductivity mass is 0.86, and α uses ⟨√m⟩² = 0.87. Summed over the polar modes, α is 3.52, and with a mean phonon of 51 meV the length √(ħ/2mω) is 9.3 Å. The polaron is bound by 189 meV, and its mass is 1.9.", "Holes, at Γ: the conductivity mass is 1.9, and α uses ⟨√m⟩² = 2.5. Summed over the polar modes, α is 6.28, and with a mean phonon of 48 meV the length √(ħ/2mω) is 5.6 Å. The polaron is bound by 342 meV, and its mass is 110. With the band's anisotropy, the coupling is taken to add to the polaron's mass as α = 8.90 would in a round band. By direction and band, the masses run from about 1.2 to 30 or more, so one mass stands for them only roughly. The polaron's binding and mass count as no value, since so strongly coupled a carrier may well trap itself and hop, which a large polaron's model doesn't describe."]}, "run_times": {"this_property": ["Our DFT code, r²SCAN DFPT Γ-point phonons, permittivity and Born charges with their ground state (18 atoms, 36 k-points): 2.0 min on 16 vCPUs (AMD EPYC).", "Our DFT code, r²SCAN single point with band energies, 2 runs (18 atoms, 36 k-points, bands at 49 k-points): 5 to 8 s each on 16 vCPUs.", "Together these used 35 vCPU-minutes."]}}